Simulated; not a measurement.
{"material": "amorphous SrO on InAs", "family": "amorphous insulators on silicon, germanium and other cubic channels", "design": {"channel": "InAs", "host": "Sr", "guest": null, "share": 0.1, "nitrogen": 0}, "what": "one periodic stack of amorphous SrO and InAs(001), with two interfaces", "formula": "In48Sr75As40O87", "method": "A stack is periodic, with two abrupt interfaces on InAs(001), and has no native oxide, interlayer, hydrogen or fixed charge. Both of the channel's faces end in In. The insulator has just enough extra anions to take the electrons of the faces' cut bonds. The insulator was melted and quenched between the faces by the learned potential PET-MAD, with every mass set to 25 u, under restraints that keep the channel whole, its back bonds free of anions, the anions apart and the film unpolarised. Then r²SCAN relaxed it for up to about eight steps at one k-point, with the channel's inner planes held, and lined up the two sides by the potentials at their atoms. The insulator's edges are medians over 6 cells of the glass alone, which PET-MAD quenched and r²SCAN relaxed. They are from PBE0 with 1/ε∞ of exact exchange, in one snapshot of PET-MAD's zero-point and 300 K vibrations. The channel's edges are HSE06's at r²SCAN's lattice, with the valence edge raised as spin–orbit coupling raises r²SCAN's. The code is our DFT code, but for the channel's lattice and spin–orbit shift and the glass's ε∞, which are VASP's.", "check_against_measurements": {"summary": "This method failed its check, against internal photoemission from one group on 12 channels and photoemission from seven groups on silicon. Between channels, a change in the insulator's conduction edge over the channel's valence edge was 0.68 eV off (root mean square), where 0.5 was allowed and predicting no change gives 0.70. A change of insulator was 0.69 eV off for electrons, against 0.64, and 0.87 for holes, against 0.92. Without silica, both were about twice as far off as predicting no change. Against internal photoemission, the conduction edges of insulators other than silica lay 0.5 eV too low on silicon, on average, and 0.5 eV too high on germanium. Barriers for holes were 0.7 eV too high on average, and Al₂O₃'s and HfO₂'s on silicon 0.9 to 2.3 eV too high. Nine of the alloy channels weren't compared, SiGe among them. The channel's gap, which the barrier for electrons subtracts, is unchecked, as are the density, the permittivity and the bonds.", "properties": {}}, "caveats": ["The potential feels no long-range field, and it sets where the ions near the interface end up, and so the interface's dipole. Melting eight pairs again in r²SCAN moved their mean barriers by up to 0.7 eV, and the standard errors leave that out.", "A stack has a gap if r²SCAN gives it over 0.3 eV at its one k-point. The others are averaged in, and the mean is unsound if they are the majority.", "By our own rule, a cell is partly crystallised if its cations' strongest Bragg peak is over half a perfect crystal's. Glassy ones have 0.15 to 0.4 of it, and some lie between.", "The hybrid's gaps of these glasses can miss those of real films by about 2 eV either way. Silica's is 9.9 eV against a measured 8.9 (Afanas'ev and Stesmans, 2000)."], "this_stack": {"electron_barrier_ev": 2.496, "hole_barrier_ev": 1.393, "r2scan_gap_at_one_k_point_ev": 1.168}, "mean_of_all_stacks": {"electron_barrier_ev": 2.475, "hole_barrier_ev": 1.414, "percent_with_a_gap": 90.0}, "partly_crystallised": false, "strongest_bragg_peak_of_the_cations": 0.367, "mean_atom_of_the_channel_faces": {"bonds_to_insulator_anions": 2.062, "bonds_to_insulator_cations": 0.0, "bonds_along_the_face": 0.0, "share_with_under_four_bonds": 0.0}, "largest_force_left_ev_angstrom": 0.037, "quench_ps": 13.8, "structure_from_learned_potential": {"lattice_angstrom": [[12.219, 0.0, 0.0], [0.0, 12.219, 0.0], [0.0, 0.0, 39.039]], "sites_fractional": [["In", 0.0259, 0.0238, 0.3919], ["In", 0.2412, 0.2417, 0.3951], ["In", 0.9838, 0.4838, 0.392], ["In", 0.2728, 0.7741, 0.3956], ["In", 0.5019, 0.991, 0.3881], ["In", 0.7666, 0.2907, 0.3884], ["In", 0.5309, 0.5202, 0.3991], ["In", 0.7425, 0.7366, 0.3867], ["As", 0.1272, 0.3742, 0.3553], ["As", 0.3814, 0.1333, 0.3542], ["As", 0.1282, 0.8748, 0.3535], ["As", 0.3785, 0.6228, 0.359], ["As", 0.6214, 0.3898, 0.3515], ["As", 0.878, 0.1328, 0.3548], ["As", 0.6324, 0.8767, 0.3494], ["As", 0.8835, 0.6245, 0.3512], ["In", 0.0029, 0.2512, 0.3132], ["In", 0.2529, 0.0029, 0.3139], ["In", 0.0056, 0.7549, 0.3124], ["In", 0.2542, 0.5039, 0.3154], ["In", 0.504, 0.2544, 0.3129], ["In", 0.7579, 0.0074, 0.3126], ["In", 0.4959, 0.7466, 0.3141], ["In", 0.7525, 0.504, 0.3118], ["As", 0.125, 0.125, 0.2739], ["As", 0.375, 0.375, 0.2739], ["As", 0.125, 0.625, 0.2739], ["As", 0.375, 0.875, 0.2739], ["As", 0.625, 0.125, 0.2739], ["As", 0.875, 0.375, 0.2739], ["As", 0.625, 0.625, 0.2739], ["As", 0.875, 0.875, 0.2739], ["In", 0.0, 0.0, 0.2347], ["In", 0.25, 0.25, 0.2347], ["In", 0.0, 0.5, 0.2347], ["In", 0.25, 0.75, 0.2347], ["In", 0.5, 0.0, 0.2347], ["In", 0.75, 0.25, 0.2347], ["In", 0.5, 0.5, 0.2347], ["In", 0.75, 0.75, 0.2347], ["As", 0.125, 0.375, 0.1956], ["As", 0.375, 0.125, 0.1956], ["As", 0.125, 0.875, 0.1956], ["As", 0.375, 0.625, 0.1956], ["As", 0.625, 0.375, 0.1956], ["As", 0.875, 0.125, 0.1956], ["As", 0.625, 0.875, 0.1956], ["As", 0.875, 0.625, 0.1956], ["In", 0.0, 0.25, 0.1565], ["In", 0.25, 0.0, 0.1565], ["In", 0.0, 0.75, 0.1565], ["In", 0.25, 0.5, 0.1565], ["In", 0.5, 0.25, 0.1565], ["In", 0.75, 0.0, 0.1565], ["In", 0.5, 0.75, 0.1565], ["In", 0.75, 0.5, 0.1565], ["As", 0.125, 0.125, 0.1174], ["As", 0.375, 0.375, 0.1174], ["As", 0.125, 0.625, 0.1174], ["As", 0.375, 0.875, 0.1174], ["As", 0.625, 0.125, 0.1174], ["As", 0.875, 0.375, 0.1174], ["As", 0.625, 0.625, 0.1174], ["As", 0.875, 0.875, 0.1174], ["In", 0.9955, 0.0061, 0.0777], ["In", 0.2483, 0.2518, 0.0767], ["In", 0.0033, 0.4963, 0.0767], ["In", 0.2518, 0.7511, 0.0774], ["In", 0.5021, 0.9968, 0.0771], ["In", 0.7539, 0.2474, 0.078], ["In", 0.4995, 0.5026, 0.0769], ["In", 0.7496, 0.7498, 0.078], ["As", 0.1231, 0.3721, 0.0345], ["As", 0.382, 0.1283, 0.0361], ["As", 0.1221, 0.8764, 0.038], ["As", 0.3856, 0.6382, 0.0349], ["As", 0.6296, 0.3744, 0.0379], ["As", 0.8893, 0.1447, 0.0365], ["As", 0.6279, 0.8714, 0.0367], ["As", 0.8712, 0.6206, 0.0362], ["In", 0.0247, 0.2438, 0.9834], ["In", 0.2354, 0.018, 0.0008], ["In", 0.9686, 0.7757, 0.0012], ["In", 0.2703, 0.4924, 0.0011], ["In", 0.493, 0.2734, 0.9972], ["In", 0.7643, 0.0077, 0.0045], ["In", 0.5411, 0.723, 0.9916], ["In", 0.7378, 0.504, 0.9955], ["Sr", 0.2855, 0.3511, 0.8363], ["Sr", 0.6739, 0.6125, 0.6873], ["Sr", 0.1533, 0.1158, 0.8256], ["Sr", 0.7393, 0.2441, 0.7168], ["Sr", 0.5659, 0.7891, 0.7749], ["O", 0.2071, 0.7094, 0.6741], ["O", 0.4207, 0.4058, 0.7897], ["O", 0.4305, 0.597, 0.8918], ["O", 0.1657, 0.4777, 0.7288], ["Sr", 0.8314, 0.8735, 0.5079], ["O", 0.9621, 0.7343, 0.4913], ["O", 0.8144, 0.4306, 0.9547], ["O", 0.7036, 0.2139, 0.4297], ["Sr", 0.0137, 0.7051, 0.5532], ["Sr", 0.243, 0.9747, 0.8947], ["O", 0.0912, 0.348, 0.9452], ["O", 0.532, 0.5819, 0.5444], ["O", 0.0819, 0.0746, 0.6504], ["Sr", 0.2526, 0.7527, 0.8219], ["Sr", 0.8184, 0.6352, 0.7754], ["O", 0.5153, 0.9975, 0.772], ["O", 0.0088, 0.2898, 0.4918], ["Sr", 0.4768, 0.2032, 0.7847], ["O", 0.5767, 0.788, 0.7005], ["O", 0.1494, 0.1535, 0.7606], ["Sr", 0.3704, 0.7715, 0.7026], ["O", 0.439, 0.0018, 0.8934], ["Sr", 0.5904, 0.7906, 0.5552], ["O", 0.4564, 0.7542, 0.6024], ["Sr", 0.5066, 0.2426, 0.4404], ["O", 0.9381, 0.5389, 0.5733], ["Sr", 0.4899, 0.0097, 0.9532], ["Sr", 0.9581, 0.8927, 0.788], ["O", 0.2436, 0.0267, 0.502], ["Sr", 0.2251, 0.7565, 0.9591], ["O", 0.2341, 0.549, 0.8288], ["O", 0.4897, 0.1174, 0.6469], ["O", 0.2815, 0.9445, 0.6127], ["Sr", 0.3084, 0.2244, 0.511], ["O", 0.9044, 0.0816, 0.8068], ["Sr", 0.4671, 0.3029, 0.6682], ["Sr", 0.7724, 0.8551, 0.7092], ["Sr", 0.9224, 0.6171, 0.6328], ["Sr", 0.4896, 0.1929, 0.8802], ["Sr", 0.244, 0.285, 0.7275], ["O", 0.2846, 0.7365, 0.7568], ["Sr", 0.5696, 0.8062, 0.4477], ["O", 0.2237, 0.7491, 0.5445], ["Sr", 0.3447, 0.9581, 0.555], ["O", 0.7871, 0.8087, 0.4323], ["O", 0.9828, 0.5532, 0.8881], ["Sr", 0.5068, 0.5578, 0.8354], ["O", 0.6381, 0.4084, 0.69], ["Sr", 0.9509, 0.0562, 0.7011], ["Sr", 0.1242, 0.0727, 0.586], ["Sr", 0.0463, 0.2751, 0.6512], ["O", 0.0285, 0.5599, 0.4362], ["Sr", 0.0184, 0.2682, 0.8928], ["O", 0.8996, 0.4424, 0.7818], ["Sr", 0.2846, 0.0875, 0.656], ["O", 0.8496, 0.6357, 0.7123], ["Sr", 0.8886, 0.8989, 0.6004], ["Sr", 0.5181, 0.0401, 0.7117], ["Sr", 0.1989, 0.5148, 0.6654], ["O", 0.8003, 0.0833, 0.4913], ["O", 0.8697, 0.8947, 0.9809], ["O", 0.6223, 0.4321, 0.8694], ["Sr", 0.4861, 0.9195, 0.63], ["O", 0.2933, 0.2656, 0.4446], ["O", 0.7146, 0.5704, 0.6256], ["Sr", 0.2507, 0.7431, 0.6095], ["O", 0.1595, 0.1035, 0.4094], ["O", 0.5224, 0.2254, 0.9464], ["O", 0.0344, 0.7713, 0.6109], ["O", 0.4346, 0.2269, 0.7238], ["Sr", 0.1394, 0.8531, 0.5022], ["Sr", 0.8379, 0.0696, 0.8646], ["O", 0.3548, 0.1662, 0.8332], ["Sr", 0.294, 0.5423, 0.7704], ["Sr", 0.98, 0.2517, 0.7812], ["O", 0.9215, 0.1718, 0.9482], ["O", 0.2138, 0.5636, 0.9569], ["Sr", 0.9981, 0.0023, 0.9396], ["O", 0.7584, 0.4665, 0.5025], ["Sr", 0.8172, 0.2943, 0.4753], ["O", 0.9701, 0.9781, 0.4396], ["O", 0.0119, 0.4699, 0.6586], ["O", 0.3396, 0.9592, 0.6985], ["O", 0.1447, 0.1253, 0.9723], ["Sr", 0.0113, 0.7516, 0.8907], ["O", 0.0033, 0.9603, 0.5429], ["Sr", 0.6059, 0.0566, 0.5063], ["O", 0.7949, 0.7719, 0.5615], ["O", 0.0878, 0.3134, 0.8321], ["Sr", 0.7439, 0.2293, 0.9422], ["O", 0.8852, 0.9035, 0.6613], ["O", 0.1963, 0.8157, 0.441], ["O", 0.6367, 0.1297, 0.84], ["O", 0.2336, 0.9423, 0.817], ["O", 0.5489, 0.0243, 0.4384], ["Sr", 0.4371, 0.9792, 0.8289], ["O", 0.8767, 0.8992, 0.8957], ["O", 0.692, 0.0365, 0.9572], ["O", 0.6678, 0.2626, 0.7716], ["O", 0.3012, 0.5354, 0.6036], ["Sr", 0.3211, 0.5814, 0.5422], ["O", 0.2195, 0.7727, 0.8941], ["O", 0.0296, 0.7382, 0.9529], ["O", 0.5374, 0.988, 0.567], ["Sr", 0.7566, 0.5746, 0.5584], ["O", 0.5396, 0.8163, 0.9478], ["Sr", 0.8365, 0.5858, 0.4615], ["O", 0.5089, 0.2375, 0.5033], ["Sr", 0.7205, 0.3065, 0.8303], ["O", 0.5104, 0.4392, 0.4433], ["O", 0.7694, 0.8422, 0.7739], ["O", 0.0795, 0.0811, 0.8856], ["Sr", 0.0857, 0.8714, 0.6632], ["Sr", 0.2883, 0.0029, 0.4437], ["O", 0.2559, 0.3057, 0.6608], ["Sr", 0.2313, 0.9701, 0.7526], ["Sr", 0.4434, 0.7833, 0.8936], ["Sr", 0.7124, 0.0468, 0.783], ["Sr", 0.0975, 0.7041, 0.7356], ["Sr", 0.564, 0.4385, 0.5027], ["Sr", 0.9594, 0.4583, 0.7191], ["Sr", 0.0342, 0.5125, 0.8248], ["Sr", 0.2642, 0.3393, 0.5955], ["Sr", 0.0276, 0.3844, 0.5475], ["O", 0.9304, 0.2606, 0.7066], ["O", 0.5495, 0.3571, 0.611], ["Sr", 0.7207, 0.3867, 0.6348], ["Sr", 0.7394, 0.8562, 0.9361], ["O", 0.6303, 0.8618, 0.4999], ["O", 0.0164, 0.7009, 0.7952], ["O", 0.7412, 0.0524, 0.7188], ["Sr", 0.2466, 0.5493, 0.8941], ["Sr", 0.2703, 0.2717, 0.9435], ["Sr", 0.0051, 0.0923, 0.493], ["Sr", 0.769, 0.0236, 0.4334], ["O", 0.3833, 0.3888, 0.9784], ["Sr", 0.0019, 0.7721, 0.4329], ["O", 0.2218, 0.4158, 0.5236], ["Sr", 0.1426, 0.4062, 0.466], ["Sr", 0.5101, 0.1763, 0.5871], ["O", 0.3204, 0.1636, 0.5708], ["O", 0.8253, 0.2722, 0.8827], ["O", 0.6226, 0.5938, 0.9687], ["O", 0.8591, 0.4002, 0.4174], ["Sr", 0.5765, 0.4273, 0.7528], ["Sr", 0.7988, 0.4668, 0.8952], ["Sr", 0.5012, 0.4563, 0.924], ["O", 0.4058, 0.8686, 0.4102], ["O", 0.6187, 0.5967, 0.7781], ["Sr", 0.5043, 0.5611, 0.6056], ["O", 0.0502, 0.898, 0.7306], ["O", 0.2918, 0.9438, 0.9566], ["O", 0.0813, 0.2639, 0.5902], ["Sr", 0.0147, 0.5243, 0.9525], ["O", 0.3424, 0.3576, 0.8946], ["O", 0.6373, 0.6399, 0.4158], ["O", 0.46, 0.7726, 0.8301]]}, "structure_after_r2scan": {"lattice_angstrom": [[12.219, 0.0, 0.0], [0.0, 12.219, 0.0], [0.0, 0.0, 39.039]], "sites_fractional": [["In", 0.0188, 0.02, 0.3923], ["In", 0.2355, 0.2366, 0.3954], ["In", 0.9781, 0.4796, 0.3929], ["In", 0.2653, 0.7712, 0.3959], ["In", 0.4948, 0.9857, 0.3891], ["In", 0.7608, 0.2858, 0.3887], ["In", 0.527, 0.5147, 0.3999], ["In", 0.7363, 0.732, 0.3874], ["As", 0.1244, 0.3729, 0.3556], ["As", 0.3779, 0.1302, 0.3544], ["As", 0.1245, 0.8742, 0.3532], ["As", 0.3752, 0.6205, 0.3596], ["As", 0.6183, 0.3879, 0.3514], ["As", 0.8745, 0.1311, 0.3545], ["As", 0.6279, 0.8742, 0.3499], ["As", 0.8804, 0.6229, 0.3516], ["In", 0.0016, 0.2499, 0.3137], ["In", 0.2506, 0.0011, 0.3141], ["In", 0.0031, 0.7526, 0.3127], ["In", 0.2522, 0.5018, 0.3157], ["In", 0.5018, 0.2518, 0.3132], ["In", 0.755, 0.0046, 0.313], ["In", 0.4929, 0.7439, 0.3146], ["In", 0.7507, 0.502, 0.3122], ["As", 0.125, 0.125, 0.2739], ["As", 0.375, 0.375, 0.2739], ["As", 0.125, 0.625, 0.2739], ["As", 0.375, 0.875, 0.2739], ["As", 0.625, 0.125, 0.2739], ["As", 0.875, 0.375, 0.2739], ["As", 0.625, 0.625, 0.2739], ["As", 0.875, 0.875, 0.2739], ["In", 0.0, 0.0, 0.2347], ["In", 0.25, 0.25, 0.2347], ["In", 0.0, 0.5, 0.2347], ["In", 0.25, 0.75, 0.2347], ["In", 0.5, 0.0, 0.2347], ["In", 0.75, 0.25, 0.2347], ["In", 0.5, 0.5, 0.2347], ["In", 0.75, 0.75, 0.2347], ["As", 0.125, 0.375, 0.1956], ["As", 0.375, 0.125, 0.1956], ["As", 0.125, 0.875, 0.1956], ["As", 0.375, 0.625, 0.1956], ["As", 0.625, 0.375, 0.1956], ["As", 0.875, 0.125, 0.1956], ["As", 0.625, 0.875, 0.1956], ["As", 0.875, 0.625, 0.1956], ["In", 0.0, 0.25, 0.1565], ["In", 0.25, 0.0, 0.1565], ["In", 0.0, 0.75, 0.1565], ["In", 0.25, 0.5, 0.1565], ["In", 0.5, 0.25, 0.1565], ["In", 0.75, 0.0, 0.1565], ["In", 0.5, 0.75, 0.1565], ["In", 0.75, 0.5, 0.1565], ["As", 0.125, 0.125, 0.1174], ["As", 0.375, 0.375, 0.1174], ["As", 0.125, 0.625, 0.1174], ["As", 0.375, 0.875, 0.1174], ["As", 0.625, 0.125, 0.1174], ["As", 0.875, 0.375, 0.1174], ["As", 0.625, 0.625, 0.1174], ["As", 0.875, 0.875, 0.1174], ["In", 0.9957, 0.005, 0.0775], ["In", 0.2476, 0.2517, 0.0765], ["In", 0.0029, 0.4966, 0.0766], ["In", 0.2529, 0.7489, 0.0772], ["In", 0.5027, 0.9957, 0.0771], ["In", 0.7532, 0.2471, 0.078], ["In", 0.4994, 0.5017, 0.0767], ["In", 0.7498, 0.7494, 0.0776], ["As", 0.1187, 0.3693, 0.0354], ["As", 0.3795, 0.125, 0.0374], ["As", 0.1207, 0.8725, 0.039], ["As", 0.3838, 0.6337, 0.0352], ["As", 0.6256, 0.3707, 0.0385], ["As", 0.889, 0.144, 0.0375], ["As", 0.6263, 0.87, 0.0372], ["As", 0.8698, 0.6184, 0.0367], ["In", 0.019, 0.2411, 0.9841], ["In", 0.2333, 0.0135, 0.0016], ["In", 0.9689, 0.7727, 0.0012], ["In", 0.2649, 0.4882, 0.0012], ["In", 0.4867, 0.2698, 0.9977], ["In", 0.7645, 0.0066, 0.0051], ["In", 0.5385, 0.7202, 0.9924], ["In", 0.7352, 0.4996, 0.9964], ["Sr", 0.2781, 0.3454, 0.8373], ["Sr", 0.6658, 0.6035, 0.6866], ["Sr", 0.15, 0.1109, 0.8268], ["Sr", 0.7325, 0.2395, 0.7177], ["Sr", 0.5563, 0.7799, 0.7737], ["O", 0.1936, 0.7018, 0.6756], ["O", 0.4139, 0.4021, 0.7921], ["O", 0.4269, 0.5923, 0.8931], ["O", 0.1573, 0.4697, 0.7296], ["Sr", 0.821, 0.8665, 0.5085], ["O", 0.9519, 0.7288, 0.4911], ["O", 0.8102, 0.4259, 0.9557], ["O", 0.6959, 0.2087, 0.4297], ["Sr", 0.002, 0.6991, 0.5534], ["Sr", 0.2433, 0.968, 0.8922], ["O", 0.0859, 0.3434, 0.9461], ["O", 0.5209, 0.574, 0.5446], ["O", 0.0693, 0.0656, 0.6506], ["Sr", 0.2505, 0.747, 0.8228], ["Sr", 0.8079, 0.6256, 0.7758], ["O", 0.5044, 0.9931, 0.7718], ["O", 0.0007, 0.2809, 0.4922], ["Sr", 0.4623, 0.1977, 0.7842], ["O", 0.5654, 0.7726, 0.7037], ["O", 0.1474, 0.147, 0.7637], ["Sr", 0.3588, 0.766, 0.7031], ["O", 0.4389, 0.9956, 0.8941], ["Sr", 0.5777, 0.7814, 0.5552], ["O", 0.446, 0.7453, 0.6032], ["Sr", 0.4988, 0.2359, 0.4407], ["O", 0.9292, 0.5313, 0.5737], ["Sr", 0.4872, 0.0056, 0.9531], ["Sr", 0.9434, 0.8852, 0.7883], ["O", 0.2276, 0.0208, 0.5021], ["Sr", 0.2214, 0.7545, 0.9572], ["O", 0.2251, 0.5434, 0.8302], ["O", 0.4756, 0.1103, 0.647], ["O", 0.2692, 0.9361, 0.6127], ["Sr", 0.2976, 0.2173, 0.5112], ["O", 0.8917, 0.0766, 0.8073], ["Sr", 0.4536, 0.2958, 0.6676], ["Sr", 0.7578, 0.8473, 0.7096], ["Sr", 0.9133, 0.6055, 0.6328], ["Sr", 0.4862, 0.1887, 0.88], ["Sr", 0.2292, 0.2763, 0.7266], ["O", 0.2747, 0.7307, 0.758], ["Sr", 0.5631, 0.8005, 0.4477], ["O", 0.2138, 0.7424, 0.5449], ["Sr", 0.3305, 0.9512, 0.5549], ["O", 0.778, 0.8051, 0.433], ["O", 0.9717, 0.5494, 0.8891], ["Sr", 0.5015, 0.55, 0.8352], ["O", 0.6273, 0.4002, 0.6899], ["Sr", 0.9386, 0.0464, 0.7011], ["Sr", 0.1108, 0.063, 0.5866], ["Sr", 0.0349, 0.2663, 0.6515], ["O", 0.0209, 0.5535, 0.4374], ["Sr", 0.011, 0.2636, 0.8928], ["O", 0.8908, 0.4336, 0.7832], ["Sr", 0.2716, 0.0785, 0.6561], ["O", 0.8388, 0.626, 0.7133], ["Sr", 0.8764, 0.8878, 0.6012], ["Sr", 0.5059, 0.0385, 0.7115], ["Sr", 0.1882, 0.5069, 0.6657], ["O", 0.7916, 0.0764, 0.4917], ["O", 0.8699, 0.8931, 0.9825], ["O", 0.6144, 0.4217, 0.8703], ["Sr", 0.472, 0.914, 0.6289], ["O", 0.2866, 0.2593, 0.4449], ["O", 0.7042, 0.5593, 0.625], ["Sr", 0.2394, 0.7343, 0.6096], ["O", 0.1491, 0.1026, 0.4105], ["O", 0.5194, 0.2212, 0.9478], ["O", 0.0226, 0.7617, 0.6113], ["O", 0.4218, 0.2253, 0.7239], ["Sr", 0.1283, 0.8441, 0.5022], ["Sr", 0.8208, 0.0632, 0.8642], ["O", 0.3503, 0.1608, 0.8353], ["Sr", 0.2839, 0.5349, 0.7715], ["Sr", 0.9737, 0.2427, 0.7813], ["O", 0.9149, 0.1657, 0.9503], ["O", 0.2077, 0.5618, 0.9579], ["Sr", 0.9978, 0.9995, 0.9393], ["O", 0.7499, 0.4581, 0.503], ["Sr", 0.8102, 0.2867, 0.4756], ["O", 0.9624, 0.9726, 0.4397], ["O", 0.0022, 0.4599, 0.6599], ["O", 0.3281, 0.9539, 0.6997], ["O", 0.1388, 0.1221, 0.9756], ["Sr", 0.0055, 0.7471, 0.8894], ["O", 0.9914, 0.9476, 0.5432], ["Sr", 0.596, 0.0492, 0.5067], ["O", 0.7831, 0.7628, 0.5615], ["O", 0.0802, 0.3069, 0.8338], ["Sr", 0.738, 0.2249, 0.9422], ["O", 0.8734, 0.894, 0.6621], ["O", 0.1866, 0.8121, 0.4409], ["O", 0.6304, 0.1193, 0.8406], ["O", 0.2338, 0.9375, 0.8212], ["O", 0.5422, 0.0189, 0.4392], ["Sr", 0.4383, 0.9736, 0.8294], ["O", 0.872, 0.8947, 0.8964], ["O", 0.6892, 0.0313, 0.9584], ["O", 0.6531, 0.2551, 0.7719], ["O", 0.2895, 0.5273, 0.604], ["Sr", 0.3097, 0.5728, 0.5425], ["O", 0.2151, 0.7661, 0.8945], ["O", 0.0245, 0.7349, 0.9526], ["O", 0.5233, 0.9796, 0.5671], ["Sr", 0.7466, 0.5659, 0.5591], ["O", 0.5379, 0.812, 0.9488], ["Sr", 0.8261, 0.5784, 0.4617], ["O", 0.499, 0.2298, 0.5036], ["Sr", 0.713, 0.299, 0.8296], ["O", 0.5018, 0.4339, 0.4438], ["O", 0.7568, 0.8355, 0.7738], ["O", 0.0844, 0.0811, 0.8885], ["Sr", 0.0733, 0.8617, 0.6636], ["Sr", 0.2774, 0.999, 0.4441], ["O", 0.2422, 0.2964, 0.6604], ["Sr", 0.2227, 0.9622, 0.7541], ["Sr", 0.445, 0.7778, 0.8935], ["Sr", 0.7004, 0.041, 0.7824], ["Sr", 0.0869, 0.6982, 0.7366], ["Sr", 0.5547, 0.4305, 0.5033], ["Sr", 0.9515, 0.4504, 0.7202], ["Sr", 0.0246, 0.5061, 0.8255], ["Sr", 0.2499, 0.3318, 0.5951], ["Sr", 0.0165, 0.3766, 0.5476], ["O", 0.9271, 0.2505, 0.7098], ["O", 0.5358, 0.3489, 0.611], ["Sr", 0.7068, 0.3761, 0.6345], ["Sr", 0.7394, 0.8497, 0.9378], ["O", 0.6187, 0.8551, 0.5003], ["O", 0.0032, 0.6945, 0.7962], ["O", 0.7292, 0.0472, 0.7188], ["Sr", 0.2435, 0.5448, 0.8945], ["Sr", 0.2626, 0.2608, 0.9429], ["Sr", 0.9982, 0.0835, 0.4937], ["Sr", 0.7612, 0.0184, 0.4338], ["O", 0.374, 0.3804, 0.979], ["Sr", 0.9919, 0.7666, 0.4329], ["O", 0.2116, 0.4059, 0.5247], ["Sr", 0.1336, 0.3975, 0.4662], ["Sr", 0.496, 0.1692, 0.5869], ["O", 0.3069, 0.1553, 0.5707], ["O", 0.8159, 0.2643, 0.8837], ["O", 0.6206, 0.5909, 0.9706], ["O", 0.8549, 0.393, 0.4177], ["Sr", 0.5638, 0.4205, 0.7527], ["Sr", 0.7899, 0.4604, 0.8955], ["Sr", 0.4947, 0.4479, 0.924], ["O", 0.3977, 0.8647, 0.411], ["O", 0.6094, 0.5874, 0.7798], ["Sr", 0.4927, 0.5527, 0.6057], ["O", 0.0397, 0.8925, 0.7321], ["O", 0.2882, 0.943, 0.957], ["O", 0.068, 0.2537, 0.5905], ["Sr", 0.0087, 0.5212, 0.9517], ["O", 0.3371, 0.3539, 0.8957], ["O", 0.6362, 0.6314, 0.4169], ["O", 0.4553, 0.766, 0.8308]]}, "definitions": "The barrier for holes is the channel's valence edge less the insulator's, and that for electrons is the insulator's conduction edge less the channel's. By our own rule, the glass's valence edge passes over one filled level for every 20 anions, which in oxides usually puts it 0.2 to 0.7 eV under the highest, and with nitrogen can put it further. Its conduction edge passes over up to as many empty levels that are spread over fewer than ten atoms.", "run_times": ["r²SCAN and HSE06 on the channel's crystal in our DFT code (8 atoms): 52 s on 16 vCPUs (AMD EPYC).", "melt, quench and vibrations of the glass with PET-MAD, 6 runs (100 atoms): 852 to 1,405 s each on 4 vCPUs (AMD EPYC, Intel Xeon).", "r²SCAN relaxation of the glass in our DFT code, 6 runs (100 atoms): 129 to 1,080 s each on 16 vCPUs (AMD EPYC, Intel Xeon).", "levels of the glass in our DFT code, once with HSE06 and twice with dielectric-dependent PBE0, 6 runs (100 atoms): 289 to 394 s each on 16 vCPUs (AMD EPYC, Intel Xeon).", "melt and quench of the insulator on the channel with PET-MAD, 10 runs (250 atoms): 715 to 1,162 s each on 16 vCPUs (AMD EPYC, Intel Xeon).", "r²SCAN relaxation of the stack in our DFT code, 10 runs (250 atoms): 519 to 1,511 s each on 16 vCPUs (Intel Xeon)."]}